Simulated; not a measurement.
{"formula": "Mg14BiSb", "space_group": "P-6m2", "property": "plasma frequency and Fermi velocity", "method": {"name": "r²SCAN", "program": "The DFT code and BoltzTraP2 26.3.1", "known_error": "In our tests on 28 metals, its plasma frequencies missed the measured ones by 13% in the median and were mostly too high, most of all in the magnets Fe and FeSn, at 1.7 and 2.6 times the measured."}, "notes": ["BoltzTraP2 interpolated the bands from 6289 irreducible k-points. The sums over the Fermi surface are at 300 K, without spin–orbit coupling. The plasma frequency is Drude's, unscreened. All electrons are taken to have one mean free path λ, which isn't calculated. Correlations that make electrons heavier are left out."], "caution": "The crystal's structure or ground state is in some doubt; see the notes after the results.", "structure": {"cell": {"a": 6.379, "c": 10.431}, "sites": [["Mg", "2g", 0, 0, 0.2497], ["Mg", "3j", 0.8335, 0.1665, 0], ["Mg", "3k", 0.8347, 0.1653, 0.5], ["Mg", "6n", 0.5039, 0.4961, 0.2531], ["Bi", "1c", "1/3", "2/3", 0], ["Sb", "1d", "1/3", "2/3", 0.5]], "relaxed_in": "r²SCAN", "starting_structure": "a calculated one from the Alexandria database"}, "values": {"plasma_frequency_eV": 4.78, "rms_fermi_velocity_1e5_m_per_s": 7.41, "resistivity_times_mean_free_path_1e-16_ohm_m2": 16.9, "lowest_plasma_frequency_eV": 4.15, "highest_plasma_frequency_eV": 5.83, "resistivity_times_mean_free_path_along_best_axis_1e-16_ohm_m2": 12.2, "resistivity_times_mean_free_path_along_worst_axis_1e-16_ohm_m2": 21.0}, "ground_state": {"method": "r²SCAN", "program": "dft", "energy_above_hull_meV_per_atom": 80, "magnetic_order": "none"}, "notes_on_the_results": {"notes": ["The plasma frequency is 4.15 eV in the ab plane and 5.83 along c, with a root mean square of 4.78. On their own k-mesh, these sums have 0.37 states per eV and atom at the Fermi level.", "The resistivity times λ is 21.0 × 10⁻¹⁶ Ω m² in the ab plane and 12.2 along c, with a harmonic mean of 16.9.", "The remaining notes are on the crystal's structure and ground state.", "Learned potentials relaxed some other structures of this formula and put them higher, and DFT didn't calculate them, so one may still be lower."]}, "run_times": {"this_property": ["r²SCAN single point with band energies, 17 runs (16 atoms, 144 k-points): from 8 s (bands at 30 k-points) to 2.4 min (bands at 320 k-points) on 16 vCPUs, summing to 20 min.", "BoltzTraP2, band interpolation and Boltzmann transport, 6 runs (16 atoms, 8 bands): from 7 s (30 irreducible k-points) to 48 s (2,366 irreducible k-points) on 4 vCPUs (Intel Xeon), summing to 96 s.", "BoltzTraP2, band interpolation and Boltzmann transport (16 atoms, 8 bands, 6,289 irreducible k-points): 4.5 min on 32 vCPUs (AMD EPYC).", "Together these used 7.8 vCPU-hours."]}}